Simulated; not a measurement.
{"formula": "KCeP4O12", "space_group": "P2_1", "property": "Bader charges", "method": {"name": "r²SCAN+U (U = 1 eV on Ce), with Bader's analysis of the density", "program": "our DFT code", "known_error": "In our tests on over 100 crystals, our DFT code's and VASP's mean charges of an element differed by 0.01 e in the median, and by about 0.3 e at most, in perchlorates, where our DFT code's match a calculation with all the electrons."}, "notes": ["Sites are numbered by element in the order of the structure's list, and are given only where an element's atoms differ by 0.05 e or more.", "A Bader charge is not an oxidation state: in a salt it's usually smaller, and in an alloy it also counts how the atoms share the space.", "Our own script averages the atoms' charges, and gives any maximum of the density on a bond between two like atoms of a non-metal or metalloid to those atoms.", "The remaining notes are on the crystal's structure and ground state.", "In our tests on UO₂, CeO₂ and CeF₃, the gap in r²SCAN+U was about 1 to 3 eV too narrow (against the measured gaps in Chen and Kaltsoyannis, J. Phys. Chem. C 126, 11426, 2022; Lukens et al., Chemical Science, 2023; and Itoh et al., Journal of Luminescence, 2009).", "r²SCAN+U can choose the wrong magnetic order, or give one to a crystal that really has none."], "caution": "The crystal's structure or ground state is in some doubt; see the notes after the results.", "structure": {"cell": {"a": 7.316, "b": 8.547, "c": 8.06, "beta": 91.94}, "sites": [["K", "2a", 0.2304, 0.0027, 0.2797], ["Ce", "2a", 0.2658, 0.6853, 0.7592], ["P", "2a", 0.0665, 0.0628, 0.8984], ["P", "2a", 0.1216, 0.4316, 0.3978], ["P", "2a", 0.3981, 0.2618, 0.8934], ["P", "2a", 0.4993, 0.0374, 0.6193], ["O", "2a", 0.0384, 0.2786, 0.3503], ["O", "2a", 0.0437, 0.5662, 0.2758], ["O", "2a", 0.0625, 0.5959, 0.9666], ["O", "2a", 0.1086, 0.4888, 0.5711], ["O", "2a", 0.1843, 0.9225, 0.925], ["O", "2a", 0.1877, 0.2155, 0.8676], ["O", "2a", 0.3309, 0.9394, 0.6115], ["O", "2a", 0.3306, 0.424, 0.3467], ["O", "2a", 0.4189, 0.4203, 0.8208], ["O", "2a", 0.4584, 0.2324, 0.0694], ["O", "2a", 0.4691, 0.6397, 0.5269], ["O", "2a", 0.4901, 0.638, 0.2139]], "relaxed_in": "r²SCAN+U (U = 1 eV on Ce)", "starting_structure": "a calculated one from the Materials Project"}, "values": {"mean_charges_e": {"K": 0.9, "Ce": 2.37, "P": 3.88, "O": -1.57}, "charges_of_unlike_sites_e": {"O1": -1.54, "O2": -1.61, "O3": -1.54, "O4": -1.54, "O5": -1.54, "O6": -1.61, "O7": -1.54, "O8": -1.61, "O9": -1.55, "O10": -1.54, "O11": -1.55, "O12": -1.61}, "mean_basin_volumes_Å3": {"K": 20.1, "Ce": 17.3, "P": 2.9, "O": 16.7}}, "ground_state": {"method": "r²SCAN+U", "program": "our DFT code", "energy_above_hull_meV_per_atom": 0, "magnetic_order": "ferromagnetic", "kind_of_order_is_decided_in_this_method": false}, "notes_on_the_results": {"notes": ["The remaining notes are on the crystal's structure and ground state.", "The magnetic order is undecided, since the lowest states are too close to rank with confidence."]}, "run_times": {"this_property": ["Our DFT code, r²SCAN+U single point with Bader charges (36 atoms, 90 k-points, spin-polarised): 2.2 min on 16 vCPUs (AMD EPYC)."]}}